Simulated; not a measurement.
{"formula": "TiNbFe4", "space_group": "F-43m", "property": "Bader charges", "method": {"name": "r²SCAN, with Bader's analysis of the density", "program": "our DFT code", "known_error": "In our tests on over 100 crystals, our DFT code's and VASP's mean charges of an element differed by 0.01 e in the median, and by about 0.3 e at most, in perchlorates, where our DFT code's match a calculation with all the electrons."}, "notes": ["A Bader charge is not an oxidation state: in a salt it's usually smaller, and in an alloy it also counts how the atoms share the space.", "Our own script averages the atoms' charges, and gives any maximum of the density on a bond between two like atoms of a non-metal or metalloid to those atoms.", "Electrons between the atoms, as in an electride, count as an atom's unless the density has a maximum there.", "The remaining notes are on the crystal's structure and ground state.", "r²SCAN puts the magnetic metals Cr, Fe and Co too low in energy beside many of their compounds, so one that has been made can seem unstable, most of all where that element is among its competing phases.", "r²SCAN can give a metal moments that are too large, or that the real one lacks, and can choose the wrong order."], "caution": "The crystal's structure or ground state is in some doubt; see the notes after the results.", "structure": {"cell": {"a": 6.853}, "sites": [["Ti", "4a", 0, 0, 0], ["Nb", "4c", 0.25, 0.25, 0.25], ["Fe", "16e", 0.6252, 0.6252, 0.6252]], "relaxed_in": "r²SCAN", "starting_structure": "a calculated one from the Alexandria database"}, "values": {"mean_charges_e": {"Ti": 1.33, "Nb": 0.82, "Fe": -0.54}, "mean_basin_volumes_Å3": {"Ti": 10.5, "Nb": 15.5, "Fe": 13.6}}, "ground_state": {"method": "r²SCAN", "program": "our DFT code", "energy_above_hull_meV_per_atom": 15, "magnetic_order": "ferrimagnetic"}, "notes_on_the_results": {"notes": ["The remaining notes are on the crystal's structure and ground state.", "Learned potentials relaxed some other structures of this formula and put them higher, and DFT didn't calculate them, so one may still be lower."]}, "run_times": {"this_property": ["Our DFT code, r²SCAN single point with Bader charges (6 atoms, 10×10×10 k-mesh, spin-polarised): 44 s on 4 vCPUs (AMD EPYC)."]}}